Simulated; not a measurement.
{"series": "cyclo[C(CH2O)CHCHCHCH]* → cyclo[C(CHO)CHCHCHCH]* + H*, on the clean faces of conductors", "what_changes": "the face", "about": "These values are gathered from the members' own records, and the series may have further members that aren't given here. A pair of members is compared in the methods that have both. The methods disagree on it if two put it in opposite orders, each by more than any stated margin, and it's otherwise too close to tell if one is within that margin. Signs are counted likewise. A percentage is null where the mean size is within the margin. Agreement between methods doesn't show that they're right.", "quantities": [{"quantity": "the reaction's energy, in eV", "methods_and_checks": ["Plane-wave PAW DFT. rev-vdW-DF2 made the structures and vibrations, from starts that learned potentials proposed, and r²SCAN+rVV10, optB88-vdW and RPBE are single points on those structures. optB88-vdW is close kin to rev-vdW-DF2, so their agreement shows little, and RPBE has no dispersion, so it binds large fragments too weakly. A star marks what is adsorbed. Each fragment is alone in its cell on a clean face, where a film that grows is crowded and rough. Energies are electronic, with no zero-point energy unless they say so. Against 9 binding energies of H, O and small molecules on Ru, Rh and Ir, derived from measurements, the mean absolute error was 0.33 eV (29% of the mean size) in rev-vdW-DF2, 0.49 (43%) in r²SCAN+rVV10, 0.33 (29%) in optB88-vdW and 0.29 (25%) in RPBE. In rev-vdW-DF2, all of them were too strong. RPBE's error is mostly that of NH₃ and two alkanes, which it binds too weakly or not at all. In rev-vdW-DF2, 7 differences between them of over 0.2 eV (0.61 on average) were 25% off, and 100% had the right sign. So rev-vdW-DF2 missed our pass mark (0.2 eV and 25%, with differences under 50% off and 85% right in sign). Trends between faces are barely tested. No measured case had a halogen, a precursor or a large ligand, or was on Mo or a compound."], "members": [{"member": "Ir(100)", "rev-vdW-DF2": -0.05, "r²SCAN+rVV10": -0.11, "optB88-vdW": 0.01, "RPBE": -0.07}, {"member": "Pt(111)", "rev-vdW-DF2": -0.48, "r²SCAN+rVV10": -0.6, "optB88-vdW": -0.38, "RPBE": -0.33}, {"member": "Rh(100)", "rev-vdW-DF2": -0.2, "r²SCAN+rVV10": -0.27, "optB88-vdW": -0.15, "RPBE": -0.21}], "agreement": {"margin": 0.05, "all methods but RPBE": {"on_each_member's_sign": {"agree": 2, "disagree": 0, "too_close_to_tell": 1}, "on_each_pair's_order": {"agree": 3, "disagree": 0}}, "all methods": {"on_each_member's_sign": {"agree": 2, "disagree": 0, "too_close_to_tell": 1}, "on_each_pair's_order": {"agree": 3, "disagree": 0}}, "r²SCAN+rVV10 against rev-vdW-DF2": {"on_each_member's_sign": {"agree": 2, "disagree": 0, "too_close_to_tell": 1}, "on_each_pair's_order": {"agree": 3, "disagree": 0}, "mean_difference": -0.0833, "mean_absolute_difference_as_percent_of_the_mean_size": 34.2, "mean_absolute_difference_in_changes_between_members_as_percent_of_their_mean_size": 14.0}, "optB88-vdW against rev-vdW-DF2": {"on_each_member's_sign": {"agree": 2, "disagree": 0, "too_close_to_tell": 1}, "on_each_pair's_order": {"agree": 3, "disagree": 0}, "mean_difference": 0.07, "mean_absolute_difference_as_percent_of_the_mean_size": 28.8, "mean_absolute_difference_in_changes_between_members_as_percent_of_their_mean_size": 11.6}, "RPBE against rev-vdW-DF2": {"on_each_member's_sign": {"agree": 2, "disagree": 0, "too_close_to_tell": 1}, "on_each_pair's_order": {"agree": 3, "disagree": 0}, "mean_difference": 0.04, "mean_absolute_difference_as_percent_of_the_mean_size": 24.7, "mean_absolute_difference_in_changes_between_members_as_percent_of_their_mean_size": 39.5}}}, {"quantity": "the barrier, as the rise from the reactants to the highest of them, the top and the products, in eV", "methods_and_checks": ["Plane-wave PAW DFT. rev-vdW-DF2 made the structures and vibrations, from starts that learned potentials proposed, and r²SCAN+rVV10, optB88-vdW and RPBE are single points on those structures. optB88-vdW is close kin to rev-vdW-DF2, so their agreement shows little, and RPBE has no dispersion, so it binds large fragments too weakly. A star marks what is adsorbed. Each fragment is alone in its cell on a clean face, where a film that grows is crowded and rough. Energies are electronic, with no zero-point energy unless they say so. Against 15 barriers of small molecules on Ru, Rh, Ir and NiAl, derived from measurements (three are those of functionals that match molecular beams, one of them RPBE), the mean absolute error was 0.41 eV (46% of the mean size) in rev-vdW-DF2, 0.50 (55%) in r²SCAN+rVV10, 0.35 (39%) in optB88-vdW and 0.16 (18%) in RPBE. On average rev-vdW-DF2 put the 7 from the gas 0.56 eV (77%) too low, the 5 splittings on the surface 0.29 eV (31%) too low and the 3 recombinations 0.28 eV (22%) too high. In rev-vdW-DF2, 29 differences between them of over 0.2 eV (0.87 on average) were 58% off, and 86% had the right sign. So rev-vdW-DF2 missed our pass mark (0.2 eV and 25%, with differences under 50% off and 85% right in sign). RPBE met it. Trends between faces are barely tested. No measured case had a halogen, a precursor or a large ligand, or was on Mo or a silicide."], "members": [{"member": "Ir(100)", "rev-vdW-DF2": 0.7, "r²SCAN+rVV10": 0.76, "optB88-vdW": 0.74, "RPBE": 0.68}, {"member": "Pt(111)", "rev-vdW-DF2": 0.35, "r²SCAN+rVV10": 0.36, "optB88-vdW": 0.4, "RPBE": 0.45}, {"member": "Rh(100)", "rev-vdW-DF2": 0.76, "r²SCAN+rVV10": 0.79, "optB88-vdW": 0.8, "RPBE": 0.75}], "agreement": {"margin": 0.05, "all methods but RPBE": {"on_each_member's_sign": {"agree": 3, "disagree": 0}, "on_each_pair's_order": {"agree": 2, "disagree": 0, "too_close_to_tell": 1}}, "all methods": {"on_each_member's_sign": {"agree": 3, "disagree": 0}, "on_each_pair's_order": {"agree": 2, "disagree": 0, "too_close_to_tell": 1}}, "r²SCAN+rVV10 against rev-vdW-DF2": {"on_each_member's_sign": {"agree": 3, "disagree": 0}, "on_each_pair's_order": {"agree": 2, "disagree": 0, "too_close_to_tell": 1}, "mean_difference": 0.0333, "mean_absolute_difference_as_percent_of_the_mean_size": 5.5, "mean_absolute_difference_in_changes_between_members_as_percent_of_their_mean_size": 12.2}, "optB88-vdW against rev-vdW-DF2": {"on_each_member's_sign": {"agree": 3, "disagree": 0}, "on_each_pair's_order": {"agree": 3, "disagree": 0}, "mean_difference": 0.0433, "mean_absolute_difference_as_percent_of_the_mean_size": 7.2, "mean_absolute_difference_in_changes_between_members_as_percent_of_their_mean_size": 2.4}, "RPBE against rev-vdW-DF2": {"on_each_member's_sign": {"agree": 3, "disagree": 0}, "on_each_pair's_order": {"agree": 3, "disagree": 0}, "mean_difference": 0.0233, "mean_absolute_difference_as_percent_of_the_mean_size": 7.2, "mean_absolute_difference_in_changes_between_members_as_percent_of_their_mean_size": 29.3}}}]}